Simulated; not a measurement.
{"formula": "C30H32N2", "space_group": "P-1", "property": "relaxed structure and formation energy", "method": {"name": "r²SCAN+rVV10", "program": "dft", "known_error": "On molecular and organic crystals with hydrogen in our tests, none with a Hubbard U, it put 14 formation energies 0.1 eV per atom below their measured enthalpies, and made volumes 5% too small, on average. Its competing phases and elements may have used any of our builds. Put on one zero, their energies agreed within 0.13 meV per atom in nine of ten, but about one magnetic run in fifty ended in another state."}, "notes": ["The hull is built from a list of measured and predicted phases of these elements, in the same method. Most of those were relaxed by a learned potential and then loosely by DFT, which in a few left the potential's cell as it was.", "The formation energy leaves out zero-point energy, which matters with so much hydrogen.", "The cohesive energy is relative to free atoms, and not to free molecules.", "An organic compound can lie far above the hull and still keep, since its bonds change only over high barriers.", "The groups are judged by their atoms' distances, and leave out bonds to metals.", "A label such as C1 counts that element's sites, in the structure's order.", "The formation energy is relative to graphite, H₂ molecules and N₂ molecules.", "Our list of phases has no other structure of this formula, so none was compared.", "In a crystal of molecules, the gap in r²SCAN+rVV10 was typically 35 to 45% narrower than by G₀W₀ in our tests."], "values": {"formation_energy_eV_per_atom": -0.025, "energy_above_hull_meV_per_atom": 152, "cohesive_energy_eV_per_atom": 4.96, "band_gap_eV": 3.57, "gap_is_direct": false, "least_direct_gap_eV": 3.7, "density_g_per_cm3": 1.24, "volume_Å3_per_atom": 8.82, "magnetic_order": "none", "covalent_groups_of_non_metals_per_formula_unit": {"C30H32N2": 1}, "dimensions_of_bonding": 0, "is_polar": false, "nearest_neighbours_Å": {"C–H": 1.08, "C–C": 1.39, "C–N": 1.46}, "neighbours": {"C1, C2, C3, C7, C8, C9, C10, C11, C14 and C15": "1 H at 1.08 to 1.09 Å and 2 C at 1.39 to 1.40 Å (C–C–C 119 to 121°)", "C4, C6 and C12": "2 H at 1.09 to 1.11 Å (106 to 107° apart), 1 N at 1.46 Å and 1 C at 1.50 to 1.52 Å (N–C–C 113 to 115°)", "C5 and C13": "3 C at 1.39 to 1.50 Å", "H1, H2, H3, H4, H5, H6, H7, H8, H9, H10, H11, H12, H13, H14, H15 and H16": "1 C at 1.08 to 1.11 Å", "N": "3 C at 1.46 Å"}, "lowest_mixture_of_other_formulas": [{"formula": "CH4", "space_group": "I-43m", "share_of_atoms": 0.508, "formation_energy_eV_per_atom": -0.258, "structure_is_from": "the Materials Project"}, {"formula": "C", "share_of_atoms": 0.367}, {"formula": "NH3", "space_group": "P2_13", "share_of_atoms": 0.125, "formation_energy_eV_per_atom": -0.365, "structure_is_from": "the Materials Project"}], "energy_above_that_mixture_meV_per_atom": 152}, "structure": {"cell": {"a": 5.576, "b": 9.653, "c": 10.861, "alpha": 100.24, "beta": 100.88, "gamma": 90.48}, "sites": [["C", "2i", 0.0457, 0.3622, 0.2964], ["C", "2i", 0.0523, 0.4664, 0.2235], ["C", "2i", 0.1222, 0.4313, 0.7783], ["C", "2i", 0.1314, 0.997, 0.5349], ["C", "2i", 0.1353, 0.6412, 0.6311], ["C", "2i", 0.138, 0.7505, 0.5485], ["C", "2i", 0.2563, 0.062, 0.8917], ["C", "2i", 0.2894, 0.172, 0.9956], ["C", "2i", 0.3053, 0.4351, 0.7077], ["C", "2i", 0.3113, 0.5397, 0.6353], ["C", "2i", 0.3446, 0.7491, 0.063], ["C", "2i", 0.4002, 0.9171, 0.7057], ["C", "2i", 0.4234, 0.0445, 0.8098], ["C", "2i", 0.3778, 0.8596, 0.167], ["C", "2i", 0.4897, 0.2667, 0.0188], ["H", "2i", -0.0321, 0.7383, 0.4783], ["H", "2i", 0.1183, 0.3496, 0.8347], ["H", "2i", 0.1022, -0.013, 0.874], ["H", "2i", 0.1818, 0.2823, 0.298], ["H", "2i", 0.1592, 0.1836, 0.059], ["H", "2i", 0.1946, 0.4683, 0.168], ["H", "2i", 0.1938, 0.0997, 0.5934], ["H", "2i", 0.2509, 0.9739, 0.464], ["H", "2i", 0.1889, 0.6753, 0.0449], ["H", "2i", 0.2874, 0.73, 0.494], ["H", "2i", 0.246, 0.8729, 0.2298], ["H", "2i", 0.4442, 0.3572, 0.7103], ["H", "2i", 0.4567, 0.5441, 0.5824], ["H", "2i", 0.4289, 0.8246, 0.7513], ["H", "2i", 0.5184, 0.3524, 0.1002], ["H", "2i", 0.4522, 0.0788, 0.3488], ["N", "2i", 0.1606, 0.8948, 0.6206]], "relaxed_in": "r²SCAN+rVV10", "before_relaxation": {"source": "a measured one from the Crystallography Open Database", "space_group": "P-1", "cell": {"a": 5.872, "b": 10.202, "c": 10.629, "alpha": 97.62, "beta": 101.62, "gamma": 93.95}, "sites": [["C", "2i", 0.029, 0.3525, 0.3018], ["C", "2i", 0.043, 0.4542, 0.23], ["C", "2i", 0.11, 0.4527, 0.7702], ["C", "2i", 0.1257, 0.9999, 0.5326], ["C", "2i", 0.1387, 0.6576, 0.6262], ["C", "2i", 0.1482, 0.7662, 0.5451], ["C", "2i", 0.2391, 0.0633, 0.8835], ["C", "2i", 0.2604, 0.1697, 0.9808], ["C", "2i", 0.2796, 0.4607, 0.7009], ["C", "2i", 0.2931, 0.5625, 0.6283], ["C", "2i", 0.3858, 0.7495, 0.0672], ["C", "2i", 0.3883, 0.9282, 0.7101], ["C", "2i", 0.4045, 0.0486, 0.8094], ["C", "2i", 0.4086, 0.8555, 0.1643], ["C", "2i", 0.4504, 0.2627, 0.0061], ["H", "2i", 0.0098, 0.7534, 0.4756], ["H", "2i", 0.099, 0.3832, 0.8178], ["H", "2i", 0.1104, 0.0004, 0.8677], ["H", "2i", 0.1357, 0.2892, 0.3015], ["H", "2i", 0.1458, 0.1785, 0.0295], ["H", "2i", 0.1578, 0.4589, 0.1816], ["H", "2i", 0.1816, 0.0869, 0.5824], ["H", "2i", 0.2173, 0.9836, 0.4666], ["H", "2i", 0.258, 0.686, 0.0516], ["H", "2i", 0.2831, 0.7599, 0.5057], ["H", "2i", 0.2948, 0.8628, 0.2136], ["H", "2i", 0.3867, 0.3976, 0.7023], ["H", "2i", 0.4085, 0.5667, 0.5802], ["H", "2i", 0.4186, 0.852, 0.7545], ["H", "2i", 0.4667, 0.3336, 0.073], ["H", "2i", 0.4906, 0.0599, 0.3385], ["N", "2i", 0.1624, 0.8997, 0.6189]]}}, "measured": ["Measured at an unlisted temperature: a = 5.872 Å, b = 10.202 Å, c = 10.629 Å, α = 97.62°, β = 101.62° and γ = 93.95° (Acta Crystallographica E, 2005; COD 2204886). The relaxed volume is 8.2% smaller. In the measured cell, the relaxed fractional coordinates put the farthest atom 0.56 Å from its measured place."], "notes_on_the_results": {"notes": ["DFT reaches this structure both by itself and after a learned potential has taken the relaxation's first steps. No distortion of lower symmetry was looked for, except any that an order of spins or orbitals brings, so the crystal may be unstable against one.", "Its volume ends 8% smaller than in the measured structure from which it began. The calculation leaves out thermal and zero-point expansion.", "The strongest bonds, judged by their lengths, form separate C₃₀H₃₂N₂ groups, and the shortest contact between those is H–H at 1.99 Å. Between atoms other than H it is C–C at 3.43 Å.", "No moments survive from a start with parallel spins.", "The band gap is indirect, from the zone-boundary point k = (0.5, −0.5, 0) to a point near k = (0.03, 0.41, 0.36). The least direct gap lies at the zone-boundary point k = (0.5, −0.5, 0). Here k is in the reciprocal axes of the conventional cell."]}, "run_times": {"relaxation_and_ground_state": ["The learned potential PET-MAD, first guess at the structure, which DFT may not use (64 atoms): 43 s on 4 vCPUs (AMD EPYC).", "r²SCAN+rVV10 single point, 2 runs (64 atoms, 16 k-points, spin-polarised): 18 to 34 s each on 16 vCPUs (Intel Xeon).", "r²SCAN+rVV10 relaxation, 5 runs (64 atoms): from 14 s (16 k-points, 2 steps) to 49 s (16 k-points, 13 steps) on 16 vCPUs (Intel Xeon), summing to 2.6 min.", "r²SCAN+rVV10 single point with band energies, 3 runs (64 atoms, 16 k-points): from 28 s (bands at 30 k-points) to 52 s (bands at 80 k-points) on 16 vCPUs (Intel Xeon), summing to 2.1 min.", "Together these used 91 vCPU-minutes."]}}